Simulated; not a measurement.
{"formula": "La3Ag2Zn2", "space_group": "Immm", "property": "electric field gradients and quadrupole couplings", "method": {"name": "r²SCAN", "program": "dft", "known_error": "In our tests on 74 crystals, 83 quadrupole couplings of various elements lay typically 10% from the measured ones, and within 25% four times in five, though small ones can be far off."}, "notes": ["The gradients are for atoms at rest. Vzz is the tensor's principal value of largest size. A coupling is the size of eQVzz/h, for the isotope's tabulated quadrupole moment Q (Stone, IAEA, INDC(NDS)-0833, 2021). A site's number counts its element's sites in the structure's order."], "caution": "Some of these results are doubtful; see the notes after them.", "structure": {"cell": {"a": 3.75, "b": 4.751, "c": 20.348}, "sites": [["La", "2a", 0, 0, 0], ["La", "4j", 0.5, 0, 0.3134], ["Ag", "4j", 0.5, 0, 0.134], ["Zn", "4i", 0, 0, 0.4371]], "relaxed_in": "r²SCAN", "starting_structure": "a calculated one from the Alexandria database"}, "values": {"sites": {"La1": {"Vzz_1e21_V_per_m2": 9.53, "asymmetry": 0.3, "Vzz_axis": "along a", "isotope": "139La", "quadrupole_coupling_size_MHz": 47.5, "highest_NQR_line_MHz": 10.1}, "La2": {"Vzz_1e21_V_per_m2": 11.0, "asymmetry": 0.26, "Vzz_axis": "along a", "isotope": "139La", "quadrupole_coupling_size_MHz": 54.7, "highest_NQR_line_MHz": 11.6}, "Ag": {"Vzz_1e21_V_per_m2": 12.6, "asymmetry": 0.36}, "Zn": {"Vzz_1e21_V_per_m2": 6.15, "asymmetry": 0.17, "isotope": "67Zn", "quadrupole_coupling_size_MHz": 18.2, "highest_NQR_line_MHz": 5.42}}}, "ground_state": {"method": "r²SCAN", "program": "dft", "energy_above_hull_meV_per_atom": 23, "magnetic_order": "none"}, "notes_on_the_results": {"notes": ["At Ag and Zn, a coarser mesh of k-points may change the gradient by up to a quarter, or by 0.04 × 10²¹ V/m² where it is small."]}, "run_times": {"this_property": ["r²SCAN single point with electric field gradients, 2 runs (7 atoms): 17 s (1,280 k-points) and 22 s (2,160 k-points) on 16 vCPUs (AMD EPYC)."]}}